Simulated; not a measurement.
{"formula": "Ba3Ho2P4S16", "space_group": "Pbcn", "property": "cell", "units": {"volume": "Å³ per atom", "a": "Å", "b": "Å", "c": "Å"}, "notes": ["A calculated cell leaves out zero-point and thermal expansion, unless its method names them.", "The starting structure is a measured one from the Crystallography Open Database, with 100 atoms in the primitive cell.", "Our PAW files hold the 4f electrons of Ho in the core, as those of a trivalent ion, so its 4f moments and levels are left out unless a method treats that shell by name.", "A method without structure_from relaxed the crystal itself. Its time sums all of its runs on this crystal, with any search of magnetic orders. A method with structure_from starts from that ground state, whose runs its time leaves out, and so does one with relaxed_again_from, which then relaxes the crystal by its own method. Runs on elements and free atoms, which many crystals share, are mostly left out too. Machines differ, so like runs' times can differ severalfold. K-points are counted before symmetry."], "calculated": {"the local density approximation": [{"method": "LDA", "program": "our DFT code", "values": {"volume": 23.0, "a": 18.61, "b": 10.03, "c": 12.32}, "vCPU_hours": 6.0, "longest_run": "Our DFT code, LDA single point with band energies (100 atoms, 4 k-points, bands at 37 k-points): 11 min on 16 vCPUs (AMD EPYC)"}], "GGAs": [{"method": "AM05", "program": "VASP 6.6.1", "values": {"volume": 24.77, "a": 19.122, "b": 10.291, "c": 12.588}}, {"method": "BLYP", "program": "our DFT code", "values": {"volume": 27.81, "a": 19.974, "b": 10.665, "c": 13.053}, "vCPU_hours": 5.2, "longest_run": "Our DFT code, BLYP relaxation (100 atoms, 4 k-points, 10 steps): 11 min on 16 vCPUs (Intel Xeon)"}, {"method": "PBE", "program": "VASP 6.6.1", "values": {"volume": 25.77, "a": 19.396, "b": 10.417, "c": 12.755}}, {"method": "PBE", "program": "our DFT code", "values": {"volume": 25.78, "a": 19.396, "b": 10.419, "c": 12.757}, "vCPU_hours": 6.8, "longest_run": "Our DFT code, PBE single point with band energies (100 atoms, 4 k-points, bands at 36 k-points): 7.6 min on 16 vCPUs (Intel Xeon)"}, {"method": "PBEsol", "program": "our DFT code", "values": {"volume": 24.02, "a": 18.894, "b": 10.179, "c": 12.488}, "vCPU_hours": 7.9, "longest_run": "Our DFT code, PBEsol single point with band energies (100 atoms, 4 k-points, bands at 37 k-points): 12 min on 16 vCPUs (AMD EPYC)"}, {"method": "PBEsol", "program": "VASP 6.6.1", "values": {"volume": 24.03, "a": 18.898, "b": 10.184, "c": 12.488}}, {"method": "revPBE", "program": "our DFT code", "values": {"volume": 27.19, "a": 19.798, "b": 10.594, "c": 12.962}, "vCPU_hours": 7.6, "longest_run": "Our DFT code, revPBE single point with band energies (100 atoms, 4 k-points, bands at 25 k-points): 7.7 min on 16 vCPUs (AMD EPYC)"}, {"method": "RPBE", "program": "our DFT code", "values": {"volume": 27.68, "a": 19.957, "b": 10.649, "c": 13.027}, "vCPU_hours": 8.7, "longest_run": "Our DFT code, RPBE single point with band energies (100 atoms, 4 k-points, bands at 19 k-points): 13 min on 16 vCPUs (Intel Xeon)"}], "GGAs with dispersion forces": [{"method": "BEEF-vdW", "program": "VASP 6.6.1", "values": {"volume": 26.09, "a": 19.49, "b": 10.45, "c": 12.809}}, {"method": "optB86b-vdW", "program": "VASP 6.6.1", "values": {"volume": 24.38, "a": 19.012, "b": 10.21, "c": 12.563}}, {"method": "optB88-vdW", "program": "VASP 6.6.1", "values": {"volume": 24.82, "a": 19.137, "b": 10.264, "c": 12.637}}, {"method": "PBE+D3", "program": "our DFT code", "values": {"volume": 24.12, "a": 18.942, "b": 10.181, "c": 12.509}, "vCPU_hours": 5.9, "longest_run": "Our DFT code, PBE+D3 single point with band energies (100 atoms, 4 k-points, bands at 37 k-points): 13 min on 16 vCPUs (AMD EPYC)"}, {"method": "rev-vdW-DF2", "program": "VASP 6.6.1", "values": {"volume": 24.45, "a": 19.03, "b": 10.22, "c": 12.572}}, {"method": "revPBE+D3", "program": "our DFT code", "values": {"volume": 23.73, "a": 18.828, "b": 10.126, "c": 12.447}, "vCPU_hours": 4.9, "longest_run": "Our DFT code, revPBE+D3 single point with band energies (100 atoms, 4 k-points, bands at 37 k-points): 8.5 min on 16 vCPUs (Intel Xeon)"}, {"method": "rVV10", "program": "VASP 6.6.1", "values": {"volume": 25.07, "a": 19.207, "b": 10.295, "c": 12.678}}, {"method": "vdW-DF-cx", "program": "VASP 6.6.1", "values": {"volume": 24.04, "a": 18.911, "b": 10.166, "c": 12.506}}, {"method": "vdW-DF2", "program": "VASP 6.6.1", "values": {"volume": 26.96, "a": 19.705, "b": 10.549, "c": 12.967}}, {"method": "vdW-DF3-opt2", "program": "VASP 6.6.1", "values": {"volume": 24.24, "a": 18.97, "b": 10.191, "c": 12.538}}], "meta-GGAs": [{"method": "LAK", "program": "VASP 6.6.1", "values": {"volume": 25.84, "a": 19.446, "b": 10.4, "c": 12.78}}, {"method": "MS2", "program": "VASP 6.6.1", "values": {"volume": 25.2, "a": 19.238, "b": 10.337, "c": 12.674}}, {"method": "revTPSS", "program": "VASP 6.6.1", "values": {"volume": 25.06, "a": 19.185, "b": 10.326, "c": 12.652}}, {"method": "r²SCAN", "program": "our DFT code", "values": {"volume": 25.23, "a": 19.261, "b": 10.336, "c": 12.676}, "vCPU_hours": 2.7, "longest_run": "Our DFT code, r²SCAN single point (100 atoms, 4 k-points, spin-polarised): 3.4 min on 16 vCPUs (Intel Xeon)"}, {"method": "r²SCAN", "program": "VASP 6.6.1", "values": {"volume": 25.25, "a": 19.264, "b": 10.334, "c": 12.682}}, {"method": "r²SCAN+D3", "program": "our DFT code", "values": {"volume": 24.53, "a": 19.075, "b": 10.231, "c": 12.572}, "vCPU_hours": 2.6, "longest_run": "Our DFT code, r²SCAN+D3 single point with band energies (100 atoms, 4 k-points, bands at 36 k-points): 2.2 min on 16 vCPUs (AMD EPYC)"}, {"method": "r²SCAN+D4", "program": "our DFT code", "values": {"volume": 24.72, "a": 19.125, "b": 10.257, "c": 12.601}, "vCPU_hours": 2.2, "longest_run": "Our DFT code, r²SCAN+D4 single point with band energies (100 atoms, 4 k-points, bands at 20 k-points): 1.9 min on 16 vCPUs (Intel Xeon)"}, {"method": "r²SCAN+rVV10", "program": "our DFT code", "values": {"volume": 24.55, "a": 19.078, "b": 10.231, "c": 12.578}, "vCPU_hours": 3.3, "longest_run": "Our DFT code, r²SCAN+rVV10 single point with band energies (100 atoms, 4 k-points, bands at 17 k-points): 2.9 min on 16 vCPUs (Intel Xeon)"}, {"method": "SCAN", "program": "VASP 6.6.1", "values": {"volume": 25.01, "a": 19.207, "b": 10.291, "c": 12.655}}], "hybrid functionals": [{"method": "B3LYP", "program": "our DFT code", "values": {"volume": 27.04, "a": 19.76, "b": 10.575, "c": 12.941}, "vCPU_hours": 186, "longest_run": "Our DFT code, B3LYP relaxation (100 atoms, 2 k-points, 11 steps): 4.2 h on 32 vCPUs (AMD EPYC)"}, {"method": "HSE06", "program": "our DFT code", "values": {"volume": 25.47, "a": 19.318, "b": 10.377, "c": 12.704}, "vCPU_hours": 266, "longest_run": "Our DFT code, HSE06 relaxation (100 atoms, 2 k-points, 6 steps): 5.6 h on 32 vCPUs (Intel Xeon)"}, {"method": "HSE06+D3", "program": "our DFT code", "values": {"volume": 23.6, "a": 18.808, "b": 10.105, "c": 12.419}, "vCPU_hours": 53, "longest_run": "Our DFT code, HSE06 single point with band energies (100 atoms, 2 k-points, bands at 2 k-points): 55 min on 32 vCPUs (AMD EPYC)"}, {"method": "HSEsol", "program": "our DFT code", "values": {"volume": 24.26, "a": 18.974, "b": 10.213, "c": 12.518}, "vCPU_hours": 247, "longest_run": "Our DFT code, HSEsol relaxation (100 atoms, 2 k-points, 6 steps): 5.5 h on 32 vCPUs (Intel Xeon)"}, {"method": "PBE0", "program": "our DFT code", "values": {"volume": 25.4, "a": 19.299, "b": 10.37, "c": 12.694}, "vCPU_hours": 192, "longest_run": "Our DFT code, PBE0 relaxation (100 atoms, 2 k-points, 6 steps): 4.2 h on 32 vCPUs (Intel Xeon)"}, {"method": "r²SCAN0", "program": "our DFT code", "values": {"volume": 25.13, "a": 19.232, "b": 10.324, "c": 12.655}, "vCPU_hours": 203, "longest_run": "Our DFT code, r²SCAN0 single point with band energies (100 atoms, 2 k-points, bands at 2 k-points): 3.3 h on 32 vCPUs (Intel Xeon)"}, {"method": "r²SCANh", "program": "our DFT code", "values": {"volume": 25.2, "a": 19.251, "b": 10.331, "c": 12.669}, "vCPU_hours": 120, "longest_run": "Our DFT code, r²SCANh relaxation (100 atoms, 2 k-points, 5 steps): 2.6 h on 32 vCPUs (AMD EPYC)"}]}, "without_a_value": [{"methods": ["HSE06 in VASP"], "why": "Our set-up doesn't run it."}, {"methods": ["r²SCAN in ABINIT"], "why": "Our set-up doesn't run it."}, {"methods": ["r²SCAN-L in VASP"], "why": "Our set-up doesn't run it."}, {"methods": ["OFR2 in VASP"], "why": "Our set-up doesn't run it."}]}